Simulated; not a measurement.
{"material": "amorphous SiO₂/largely crystalline HfO₂ with an oxide layer of 50% Pa and 50% Ti, at 3.6×10¹⁴ cations/cm²", "family": "thinner and thicker dipole layers between amorphous silica and largely crystalline hafnia", "design": {"dopant": "Pa", "codopant": "Ti", "share": 50, "cations": 4}, "added_cations_1e14_per_cm2": {"Pa": 1.81, "Ti": 1.81}, "method": "Learned potentials made this structure. NEP89 quenched the two films, and PET-MAD relaxed them, and then, with every mass set to 25 u, melted the middle of the stack at 5000 K, held it at 3200 K for 4.5 ps, cooled it to 1400 K in 9 ps and then to 100 K, and relaxed it. r²SCAN at 500 eV (PAW, Γ point, dipole correction) then relaxed it for up to 12 steps, towards 0.12 eV/Å. Atoms tagged 0 stayed where the potentials put them, and those tagged 2 moved as one body. The undoped stacks' and crystalline oxides' values were calculated beforehand in the DFT code, with the same PAW files. A threshold shift is the vacuum step of a blank, which is the same stack with a layer of HfO₂, less this stack's. The blank's layer has as many cations as this one. What HSE06 adds to the blank is taken from a blank with eight. No cell was tested for whether bonds still join the silica to the hafnia.", "check_against_measurements": "At this dose the method failed its check. With La, Al and Y, mean shifts from the blank were 0.165 V off, where predicting no shift gives 0.166, though the three came out in the measured order. From the stack with no layer, which wasn't the check's zero, they were 0.05 V off. The measured values were interpolated or scaled from other doses, and the other elements and quantities are unchecked at this one. No measured shift was compared for Pa. Measured with Ti alone, in other stacks: about +0.25 V for 1 nm of its oxide (Maeng et al., Applied Physics Letters 96, 082905, 2010).", "limits": "There is no silicon channel, gate metal or fixed charge, and the layer was put at the interface by hand. The potentials have no explicit long-range electrostatics. PET-MAD's energies favour large dipoles more than r²SCAN's do, so it probably exaggerates differences between layers. The slab's free faces can set its gap. The melt's height is fixed by an assumed volume for each oxide, which the added thickness mostly repeats.", "note": "This is one small glass. Its step scatters from glass to glass by 0.6 to 1.2 V, depending on the layer, so only the mean of many is a prediction. A state's shares are as the DFT code divides it among the atoms, and another division would give other shares.", "zero_of_the_shifts": "The blank only adds HfO₂ to HfO₂, which should shift nothing, yet its vacuum step lies 0.21 ± 0.05 V from that of the stack with no layer, for an unknown cause. So the zero of these shifts is unsure by about that much, and those from the blank were mostly more negative than the measured ones. This layer's mean shift is negative from the blank and positive from the stack with no layer, so the calculation doesn't show which way it moves a threshold.", "threshold_shift_of_all_cells_V": {"mean": -0.113, "standard_error": 0.058, "cells": 128, "mean_from_the_stack_with_no_layer": 0.1}, "r2SCAN": {"vacuum_step_hafnia_less_silica_eV": -0.367, "slab_gap_eV": 2.481, "highest_filled_state_shares": {"O": 0.95, "Si": 0.0, "Hf": 0.05, "Ti": 0.0, "Pa": 0.0}, "lowest_empty_state_shares": {"O": 0.09, "Si": 0.0, "Hf": 0.0, "Ti": 0.02, "Pa": 0.89}, "threshold_shift_V": -0.394, "largest_force_left_eV_per_angstrom": 0.217, "dopants": {"Pa": {"effective_coordination_number": 4.4, "oxygen_bond_angstrom": 2.108, "share_of_its_oxygens_on_Si": 0.67, "share_of_its_oxygens_on_Hf": 0.22}, "Ti": {"effective_coordination_number": 4.13, "oxygen_bond_angstrom": 1.864, "share_of_its_oxygens_on_Si": 0.3, "share_of_its_oxygens_on_Hf": 0.6}}, "Si_O_Si_bridges": 42, "oxygens_on_one_Si": 12, "O_O_bonds": 0}, "structure_from_the_learned_potentials": {"cell_angstrom": [10.5, 10.5, 28.0], "elements": "O Si O O O Si Si Si Si O O Si O O Si O O Si O O O Si O O O O O Si Si Si O O O O O Si O Si O Si O O O Si Si O O O Si Si O O Si O Si O O O O O O Si O O Si O O O O O O Si Hf O O Hf O Hf O Hf O O Hf O Hf O O O O O Hf Hf Hf O O Hf O O O Hf O Hf O Hf O O O O Hf Hf Hf Hf O Hf O O O Hf O O O O O Hf O Hf O O O O Hf O O O O Hf O O O O O Hf O O O Ti Pa O Pa O O O Ti O O O O", "tags": "0001011010000111101011011110001101000101110000011001111010000110010101112222112111222211111122212211222211112211122221122121221111122111212222111111111111111", "positions_angstrom": [[9.705, 2.914, 5.272], [5.353, 4.503, 6.683], [2.316, 9.972, 5.797], [5.784, 3.471, 10.587], [0.91, 6.389, 7.612], [2.562, 8.618, 10.761], [5.084, 10.138, 11.386], [0.956, 6.766, 6.013], [2.703, 7.061, 13.309], [6.154, 0.969, 7.878], [7.594, 1.298, 5.71], [10.492, 2.656, 8.422], [0.578, 3.699, 7.327], [9.934, 7.268, 12.785], [4.457, 2.497, 10.881], [1.767, 7.486, 9.916], [1.926, 10.029, 10.291], [9.18, 1.547, 6.049], [5.811, 10.34, 9.966], [6.654, 5.392, 6.303], [0.68, 4.583, 11.63], [0.874, 0.308, 14.632], [1.204, 1.643, 8.8], [0.699, 10.459, 13.044], [7.85, 8.181, 10.649], [4.658, 1.16, 11.852], [9.319, 6.049, 10.087], [7.882, 5.614, 7.309], [3.874, 9.891, 6.333], [2.011, 6.292, 8.798], [2.114, 8.264, 12.293], [6.558, 6.019, 10.12], [5.508, 2.968, 6.166], [2.846, 5.8, 12.278], [10.183, 0.298, 5.699], [0.75, 9.684, 6.262], [4.953, 0.424, 5.631], [7.92, 6.849, 9.681], [9.308, 1.839, 7.647], [2.257, 4.669, 11.29], [8.432, 9.54, 12.736], [3.212, 3.362, 11.449], [0.666, 5.363, 5.19], [6.073, 1.426, 6.313], [3.725, 6.947, 6.496], [9.153, 5.271, 6.464], [5.13, 4.514, 8.304], [2.262, 4.971, 9.664], [9.724, 4.619, 10.875], [10.303, 4.247, 6.006], [4.221, 5.457, 6.038], [9.89, 3.434, 9.737], [0.818, 0.106, 9.224], [10.164, 9.824, 15.282], [6.273, 4.554, 9.454], [3.804, 10.355, 7.897], [8.67, 4.542, 12.113], [2.442, 7.147, 5.56], [4.506, 8.368, 6.258], [0.769, 9.697, 7.895], [0.193, 8.203, 5.796], [7.301, 8.509, 12.232], [5.974, 9.386, 12.452], [7.91, 7.113, 7.959], [4.909, 0.551, 8.847], [1.606, 7.041, 14.488], [7.689, 4.542, 8.53], [4.109, 1.819, 9.454], [3.37, 6.848, 8.092], [0.614, 1.908, 14.726], [9.981, 10.404, 10.104], [0.69, 3.352, 15.447], [0.913, 6.509, 22.371], [0.905, 2.507, 20.803], [0.913, 5.032, 20.987], [4.411, 1.255, 22.384], [0.91, 5.763, 17.252], [2.774, 10.114, 17.299], [2.663, 5.358, 22.804], [0.916, 2.066, 18.73], [4.533, 3.566, 17.168], [0.906, 0.542, 17.354], [6.16, 3.918, 21.277], [6.163, 0.107, 22.81], [0.909, 1.252, 22.383], [7.909, 10.286, 20.989], [6.192, 3.631, 19.134], [2.52, 3.607, 18.936], [0.873, 8.451, 17.088], [2.142, 4.04, 15.483], [6.239, 4.842, 17.362], [4.495, 2.153, 18.619], [7.911, 6.508, 22.374], [4.408, 7.756, 20.796], [0.911, 10.287, 20.982], [9.611, 4.814, 17.58], [2.66, 2.549, 22.758], [7.906, 2.508, 20.798], [4.132, 7.356, 13.96], [9.584, 10.11, 17.519], [6.164, 7.798, 22.751], [7.91, 1.257, 22.382], [4.412, 10.283, 20.995], [2.661, 3.917, 21.282], [9.645, 3.617, 19.191], [4.513, 0.669, 17.068], [2.755, 1.087, 18.845], [2.763, 6.273, 18.856], [6.161, 9.17, 21.279], [9.66, 9.173, 21.268], [6.247, 9.978, 17.292], [2.805, 4.808, 17.268], [7.861, 3.526, 17.137], [4.412, 6.503, 22.379], [2.655, 7.801, 22.749], [9.653, 2.553, 22.76], [7.907, 7.758, 20.789], [0.97, 7.294, 18.752], [4.234, 8.588, 17.014], [9.662, 5.363, 22.801], [4.41, 5.032, 20.988], [7.904, 0.724, 17.075], [9.661, 7.804, 22.739], [4.379, 7.468, 18.67], [4.408, 2.504, 20.798], [2.66, 9.169, 21.274], [6.184, 1.059, 18.88], [8.0, 5.972, 17.285], [9.756, 8.866, 19.161], [9.355, 7.102, 15.387], [7.939, 7.407, 18.725], [9.662, 0.109, 22.799], [6.161, 5.357, 22.802], [9.587, 1.081, 18.976], [2.641, 8.86, 19.081], [7.86, 2.186, 18.647], [2.656, 0.106, 22.802], [6.089, 8.877, 19.048], [7.91, 5.036, 20.986], [0.913, 7.758, 20.785], [6.158, 2.549, 22.753], [9.659, 3.92, 21.283], [6.096, 6.327, 18.801], [9.696, 6.315, 19.049], [6.192, 8.75, 15.526], [0.357, 8.021, 15.39], [10.224, 9.054, 11.819], [6.486, 5.771, 15.236], [8.518, 5.762, 13.965], [2.233, 10.214, 15.269], [4.432, 6.097, 16.85], [9.924, 4.364, 15.061], [5.265, 7.283, 15.406], [4.1, 8.917, 10.894], [8.029, 8.75, 17.307], [0.367, 3.123, 17.051], [7.189, 7.1, 12.974]]}, "structure_after_r2SCAN": {"cell_angstrom": [10.5, 10.5, 28.0], "elements": "O Si O O O Si Si Si Si O O Si O O Si O O Si O O O Si O O O O O Si Si Si O O O O O Si O Si O Si O O O Si Si O O O Si Si O O Si O Si O O O O O O Si O O Si O O O O O O Si Hf O O Hf O Hf O Hf O O Hf O Hf O O O O O Hf Hf Hf O O Hf O O O Hf O Hf O Hf O O O O Hf Hf Hf Hf O Hf O O O Hf O O O O O Hf O Hf O O O O Hf O O O O Hf O O O O O Hf O O O Ti Pa O Pa O O O Ti O O O O", "tags": "0001011010000111101011011110001101000101110000011001111010000110010101112222112111222211111122212211222211112211122221122121221111122111212222111111111111111", "positions_angstrom": [[9.705, 2.914, 5.272], [5.353, 4.503, 6.683], [2.316, 9.972, 5.797], [5.784, 3.45, 10.586], [0.91, 6.389, 7.612], [2.567, 8.617, 10.736], [5.108, 10.102, 11.372], [0.956, 6.766, 6.013], [2.763, 6.964, 13.138], [6.154, 0.969, 7.878], [7.594, 1.298, 5.71], [10.492, 2.656, 8.422], [0.578, 3.699, 7.327], [10.189, 7.524, 12.97], [4.466, 2.462, 10.883], [1.76, 7.476, 9.903], [1.88, 10.002, 10.276], [9.18, 1.547, 6.049], [5.836, 10.345, 9.956], [6.654, 5.392, 6.303], [0.697, 4.568, 11.604], [0.839, 0.051, 14.434], [1.204, 1.643, 8.8], [0.686, 10.36, 12.814], [7.851, 8.143, 10.652], [4.685, 1.125, 11.846], [9.317, 6.039, 10.119], [7.882, 5.614, 7.309], [3.874, 9.891, 6.333], [2.011, 6.292, 8.798], [2.152, 8.231, 12.254], [6.544, 6.006, 10.116], [5.508, 2.968, 6.166], [2.938, 5.775, 12.048], [10.183, 0.298, 5.699], [0.75, 9.684, 6.262], [4.953, 0.424, 5.631], [7.913, 6.822, 9.681], [9.308, 1.839, 7.647], [2.256, 4.605, 11.196], [8.434, 9.546, 12.645], [3.185, 3.293, 11.406], [0.666, 5.363, 5.19], [6.073, 1.426, 6.313], [3.725, 6.947, 6.496], [9.153, 5.271, 6.464], [5.13, 4.514, 8.304], [2.226, 4.916, 9.579], [9.719, 4.589, 10.896], [10.303, 4.247, 6.006], [4.221, 5.457, 6.038], [9.883, 3.426, 9.732], [0.8, 0.118, 9.214], [10.122, 9.564, 15.033], [6.269, 4.539, 9.456], [3.804, 10.355, 7.897], [8.675, 4.489, 12.126], [2.442, 7.147, 5.56], [4.506, 8.368, 6.258], [0.769, 9.697, 7.895], [0.193, 8.203, 5.796], [7.317, 8.458, 12.262], [5.955, 9.288, 12.431], [7.91, 7.113, 7.959], [4.909, 0.551, 8.847], [1.787, 6.723, 14.376], [7.689, 4.542, 8.53], [4.109, 1.81, 9.449], [3.37, 6.848, 8.092], [0.585, 1.643, 14.522], [9.933, 10.429, 10.041], [0.67, 3.074, 15.233], [0.869, 6.013, 22.094], [0.86, 2.011, 20.526], [0.868, 4.536, 20.71], [4.367, 0.759, 22.107], [0.876, 5.333, 17.059], [2.68, 9.653, 17.033], [2.618, 4.862, 22.526], [0.882, 1.626, 18.474], [4.471, 3.089, 16.915], [0.872, 0.173, 17.043], [6.116, 3.422, 21.0], [6.119, -0.389, 22.533], [0.865, 0.756, 22.106], [7.865, 9.79, 20.712], [6.137, 3.158, 18.866], [2.518, 3.124, 18.706], [0.869, 8.081, 16.754], [2.109, 3.77, 15.193], [6.148, 4.353, 17.173], [4.423, 1.666, 18.363], [7.867, 6.012, 22.097], [4.363, 7.26, 20.519], [0.867, 9.791, 20.705], [9.555, 4.391, 17.304], [2.615, 2.053, 22.481], [7.862, 2.012, 20.521], [4.234, 7.275, 13.68], [9.579, 9.673, 17.232], [6.119, 7.302, 22.474], [7.866, 0.761, 22.105], [4.368, 9.787, 20.718], [2.617, 3.42, 21.005], [9.582, 3.151, 18.902], [4.462, 0.162, 16.832], [2.695, 0.597, 18.592], [2.719, 5.821, 18.614], [6.116, 8.674, 21.002], [9.616, 8.677, 20.991], [6.262, 9.614, 17.085], [2.75, 4.37, 17.065], [7.801, 3.098, 16.889], [4.367, 6.007, 22.102], [2.61, 7.305, 22.472], [9.609, 2.056, 22.483], [7.862, 7.262, 20.512], [0.906, 6.889, 18.434], [4.056, 8.047, 16.667], [9.618, 4.867, 22.524], [4.366, 4.536, 20.711], [7.885, 0.318, 16.806], [9.617, 7.307, 22.462], [4.319, 7.0, 18.41], [4.363, 2.008, 20.521], [2.615, 8.673, 20.997], [6.157, 0.608, 18.628], [7.9, 5.556, 16.846], [9.758, 8.396, 18.858], [9.475, 6.684, 15.268], [7.879, 6.956, 18.424], [9.618, -0.388, 22.522], [6.117, 4.861, 22.525], [9.562, 0.611, 18.7], [2.605, 8.39, 18.794], [7.849, 1.74, 18.39], [2.612, -0.39, 22.525], [6.016, 8.406, 18.749], [7.866, 4.539, 20.709], [0.869, 7.261, 20.508], [6.114, 2.053, 22.476], [9.615, 3.424, 21.006], [6.079, 5.854, 18.563], [9.59, 5.871, 18.725], [6.156, 8.344, 15.357], [0.343, 7.728, 14.951], [10.178, 9.004, 11.664], [6.299, 5.353, 14.88], [8.226, 5.447, 14.129], [2.191, 9.856, 14.976], [4.413, 5.621, 16.645], [9.824, 4.019, 14.973], [5.073, 7.012, 15.266], [4.105, 8.929, 10.803], [7.999, 8.344, 17.054], [0.443, 2.779, 16.839], [7.357, 7.047, 13.002]]}, "run_times": ["melt and quench of 2 cells with the learned potential PET-MAD, 64 runs (157 atoms): 2,881 to 5,072 s each on 4 vCPUs (AMD EPYC, Intel Xeon).", "r²SCAN relaxation, 128 runs (157 atoms): 194 to 1,286 s each on 16 vCPUs (AMD EPYC, Intel Xeon).", "HSE06 single point, 4 runs (157 atoms): 409 to 692 s each on 16 vCPUs (AMD EPYC)."]}